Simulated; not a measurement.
{"formula": "Y4Pd5Pt", "space_group": "C2/m", "property": "electric field gradients and quadrupole couplings", "method": {"name": "r²SCAN", "program": "our DFT code", "known_error": "These runs use's own PAW data, which differ from the ground state's."}, "notes": ["The gradients are for atoms at rest. Vzz is the tensor's principal value of largest size. A coupling is the size of eQVzz/h, for the isotope's tabulated quadrupole moment Q (Stone, IAEA, INDC(NDS)-0833, 2021). A site's number counts its element's sites in the structure's order.", "Spin–orbit coupling is left out, which can move the gradients at and beside Pt. In our tests it moved some heavy elements' by next to nothing, and Bi's in Bi₂Se₃ by over half.", "We haven't compared a gradient at Pt with measurement, so the known error doesn't cover it."], "caution": "Some of these results are doubtful; see the notes after them.", "structure": {"cell": {"a": 16.404, "b": 4.458, "c": 5.639, "beta": 98.89}, "sites": [["Y", "4i", 0.1704, 0, 0.8243], ["Y", "4i", 0.3932, 0, 0.6948], ["Pd", "2a", 0, 0, 0], ["Pd", "4i", 0.2345, 0, 0.3436], ["Pd", "4i", 0.4362, 0, 0.2155], ["Pt", "2c", 0, 0, 0.5]], "relaxed_in": "r²SCAN", "starting_structure": "a calculated one from the Alexandria database"}, "values": {"sites": {"Y1": {"Vzz_1e21_V_per_m2": 2.83, "asymmetry": 0.65}, "Y2": {"Vzz_1e21_V_per_m2": -2.73, "asymmetry": 0.59}, "Pd1": {"Vzz_1e21_V_per_m2": 9.44, "asymmetry": 0.67, "isotope": "105Pd", "quadrupole_coupling_size_MHz": 151, "highest_NQR_line_MHz": 42.1}, "Pd2": {"Vzz_1e21_V_per_m2": 4.51, "asymmetry": 0.84, "isotope": "105Pd", "quadrupole_coupling_size_MHz": 72.0, "highest_NQR_line_MHz": 19.5}, "Pd3": {"Vzz_1e21_V_per_m2": -10.8, "asymmetry": 0.51, "isotope": "105Pd", "quadrupole_coupling_size_MHz": 172, "highest_NQR_line_MHz": 49.2}, "Pt": {"Vzz_1e21_V_per_m2": 22.6, "asymmetry": 0.7, "Vzz_axis": "at 76° to its shortest bond (to Pd)"}}}, "ground_state": {"method": "r²SCAN", "program": "our DFT code", "energy_above_hull_meV_per_atom": 53, "magnetic_order": "none"}, "notes_on_the_results": {"notes": ["By Löwdin's projections in our DFT code, Pt's d orbitals hold 9.09 electrons, and dxy + dx²−y² − (dxz + dyz)/2 − dz² is −0.05, with z along the axis of Vzz. These counts move charge from anions to cations, so they compare only between sites with like neighbours, and to about 0.03 electron. A positive imbalance makes Vzz more positive, but uneven p orbitals, which aren't counted, often outweigh it.", "The gradient at Pd1, Pd2, Pd3 and Pt is what is left of large parts that cancel. In our repeats of gradients over 0.3 × 10²¹ V/m² that passed our other checks, our DFT code's and VASP's sizes differed by over a quarter at 3 of 36 sites of Pd.", "At Y1, Y2, Pd1, Pd2 and Pd3, a coarser mesh of k-points may change the gradient by up to a quarter, or by 0.04 × 10²¹ V/m² where it is small.", "Where the asymmetry is near 1, Vzz's sign and axis say little."]}, "run_times": {"this_property": ["Our DFT code, r²SCAN single point with electric field gradients (10 atoms, 2,112 k-points): 97 s on 16 vCPUs (Intel Xeon).", "Our DFT code, r²SCAN single point with electric field gradients on a coarser k-mesh as a check (10 atoms, 972 k-points): 2.1 min on 4 vCPUs (Intel Xeon).", "Our DFT code, r²SCAN single point (10 atoms, 540 k-points): 25 s on 16 vCPUs (AMD EPYC).", "Together these used 41 vCPU-minutes."]}}